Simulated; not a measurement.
{"step": "H in the O vacancy + H on a nearby anion → the vacancy + H₂, in a cell of charge +2", "site": "a vacancy of O", "place": "0.5 Å into the amorphous In₃GaZn₂O₈ from interface 1, amorphous In₃GaZn₂O₈ under amorphous HfO₂", "stack": "amorphous HfO₂ on amorphous In₃GaZn₂O₈", "series": ["the reactions of one O vacancy (at O257, a vacancy of O) in a stack of amorphous HfO₂ on amorphous In₃GaZn₂O₈, by the reagent", "the step H in the O vacancy + H on a nearby anion → the vacancy + H₂, in a cell of charge +2, at the O vacancy of amorphous In₃GaZn₂O₈ in a stack of amorphous HfO₂ on amorphous In₃GaZn₂O₈, by its depth at interface 1, amorphous In₃GaZn₂O₈ under amorphous HfO₂", "H in the O vacancy + H on a nearby anion → the vacancy + H₂, in a cell of charge +2, at the vacancy that O257 leaves in a stack of amorphous HfO₂ on amorphous InGa₃Zn₂O₈, and in stacks made from the same glass, by the channel's share of In among In and Ga"], "model": "The clean cell has 260 atoms and is 11.0 × 11.0 Å in the plane. It repeats 14 Å of amorphous In₃GaZn₂O₈ and 12 Å of amorphous HfO₂, with no vacuum. The periodic stack has 14 Å of amorphous In₃GaZn₂O₈ and 12 Å of amorphous HfO₂, with two abrupt interfaces and no hydrogen. Both glasses were melted and quenched together, with walls to keep their cations from mixing, on the learned potential NEP89, and then annealed on the learned potential PET-MAD, while a restraint kept the layers from polarising along the normal. This one was chosen from 8 that r²SCAN relaxed, by their energies, gaps, built-in fields and odd coordinations. It was quenched as InGaZnO₄, and In then replaced half of the Ga, evenly in depth and on the sites with more neighbours. r²SCAN aged it by keeping whichever of 812 local disturbances lowered it, and relaxed its atoms and its period at a fixed area. The glass rearranged on that replacement, with atoms moving by up to 2.3 Å, so a site may have other neighbours than in the InGaZnO₄ stack. The disorder of so small a cell leaves a built-in field of about 0.4 V/nm in the amorphous In₃GaZn₂O₈, in r²SCAN. It is one model of many possible local structures.", "method": "Plane-wave PAW DFT in our DFT code, with waves that fade out about a cutoff of 510 eV and end at 561, the one k-point (¼, ¼, ¼) and 0.01 eV of Gaussian smearing. A model of springs sketched routes for this step, with its possible partners and the sides from which they meet. A learned potential followed those, and proposed 4 routes. The meta-GGA r²SCAN took a single point at each one's top, and relaxed the ends of each, with all atoms free in a fixed lattice. It ran a climbing-image nudged elastic band of five inner images on 1 of them. The screened hybrid HSE06 then relaxed that route's ends and band again. The values in the double range-separated hybrid HISS are single points on HSE06's structures. A charge's periodic images are removed by this study's own solution of Komsa and Pasquarello's model for layered dielectrics. A band edge is the bulk's in the same functional, lined up by the potential in its layer. Every functional's start, top and end were solved with a search for lower electronic states. This is one step at one site of one model, and another mechanism can be lower. The energies have no vibrations, tunnelling or temperature.", "known_errors": "Against 10 measured activation energies of H₂'s reaction with dangling bonds and of the H's loss, with zero-point terms, HSE06 was 0.35 eV off on average (16% of their size). That missed our marks, but beat predicting no change between like cases. The others' mean misses were: HISS 0.36 eV (17%), r²SCAN 0.39 eV (18%). At the Si and Ge of a channel, its barriers counted from H₂ in the gas were on average 0.33 eV too low (21%), and its energies to free an H atom 0.48 eV too high (18%). Some of the measured barriers count from H₂ dissolved in the oxide, which could move that first error by 0.1 eV (6%) either way. Those are all in Si, SiGe, SiC or SiO₂, and no other material's, passivant's or step's energy was checked. In 162 cases drawn at random, a wider search from another seed found a top over 0.1 eV lower in r²SCAN for 11, by up to 1.05 eV (65% of its barrier). In 124 cases, VASP's r²SCAN barrier on the same structures differed by 0.01 eV on average (0.9%).", "notes": ["In r²SCAN another route's start, with the reactants placed otherwise, lies 0.70 eV under this one's, so the barrier from there is that much higher."], "conventions": "The reaction energy is the end's less the start's. Each is this route's own local minimum, with the reactants or the products side by side, and their lowest form can lie well under it. Atoms keep their numbers in the clean stack, but for added ones and the site's own H, which follow those, and z runs across the layers. Each near atom is given in one periodic image, so a bond may cross the cell's edge. An IAO charge is an atom's charge in our DFT code's intrinsic atomic orbitals. This thin cell's gap is wider than the bulk's, so it can hold a carrier on atoms that it would leave in a thick layer.", "bonds_in_HSE06": {"broken": ["Zn51–H261", "O78–H262", "Hf174–H261"], "formed": ["In2–O78", "H261–H262"]}, "barrier_eV": {"HSE06": 0.89, "HISS": 0.98, "r²SCAN": 0.78}, "reverse_barrier_eV": {"HSE06": 0.13, "HISS": 0.18, "r²SCAN": 0.12}, "reaction_energy_eV": {"HSE06": 0.76, "HISS": 0.8, "r²SCAN": 0.67}, "agreement_of_the_functionals": {"spread_of_the_barrier": "0.20 eV, or 22% of HSE06's barrier", "all_give_the_reaction_energy_one_sign": true}, "paths": {"HSE06": {"distance_along_it_angstrom": [0.0, 0.32, 0.64, 0.98, 1.34, 1.74, 2.13], "uncorrected_energy_eV": [0.0, 0.01, 0.09, 0.38, 0.89, 0.79, 0.76], "lengths_angstrom": {"In2–O78": [2.66, 2.64, 2.64, 2.62, 2.4, 2.24, 2.24], "Ga11–H261": [2.45, 2.52, 2.65, 2.67, 2.64, 2.78, 2.99], "Zn51–H261": [1.66, 1.66, 1.66, 1.72, 1.88, 2.0, 2.05], "O78–H262": [0.97, 0.97, 0.98, 1.05, 1.47, 1.88, 2.12], "Hf174–H261": [2.19, 2.2, 2.29, 2.5, 2.58, 2.6, 2.61], "H261–H262": [1.8, 1.73, 1.53, 1.22, 0.88, 0.77, 0.76]}}, "r²SCAN": {"distance_along_it_angstrom": [0.0, 0.12, 0.74, 1.06, 1.44, 1.87, 2.27], "uncorrected_energy_eV": [0.0, 0.0, 0.09, 0.33, 0.79, 0.69, 0.66], "lengths_angstrom": {"In2–O78": [2.68, 2.68, 2.66, 2.65, 2.42, 2.26, 2.26], "Ga11–H261": [2.43, 2.45, 2.65, 2.68, 2.64, 2.79, 2.98], "Zn51–H261": [1.64, 1.64, 1.64, 1.69, 1.86, 1.98, 2.04], "O78–H262": [0.97, 0.97, 0.99, 1.05, 1.48, 1.91, 2.14], "Hf174–H261": [2.21, 2.2, 2.28, 2.49, 2.58, 2.59, 2.58], "H261–H262": [1.84, 1.79, 1.55, 1.24, 0.88, 0.78, 0.76]}}}, "hydrogen's_vibrations_in_r²SCAN": {"moving_atoms_with_all_others_held": ["H261", "H262"], "harmonic_modes_per_cm": {"start": [422, 569, 881, 983, 1570, 3496], "top": [209, 492, 664, 1144, 1225, 2332], "end": [297, 337, 459, 552, 724, 4029]}, "note": "The top's unstable mode needs atoms that are held here, so it isn't among these, and the top's zero-point term keeps a mode too many.", "zero_point_energy_to_add_eV": {"barrier": {"H": -0.115, "D": -0.081}, "reverse_barrier": {"H": -0.021, "D": -0.015}, "reaction_energy": {"H": -0.094, "D": -0.067}}}, "rates": {"about": "Estimates as (kT/h) exp(−barrier/kT), with any zero-point term above, and with no entropy or tunnelling. They are for atoms that already lie as at that end, so the supply of a reactant isn't in them. A barrier under 0.15 eV has none, nor has a path with no top between its ends, or an end that is held or that lies over a dip. The isotope ratio is from the harmonic partition functions of the modes above. An error of 0.1 eV is a factor of 18 at 125 °C, and of 6 at 400 °C.", "forward at 125 °C": {"log10_per_second": {"HSE06": 3.1, "HISS": 2.0, "r²SCAN": 4.5}, "spread_in_decades": 2.5, "rate_over_that_with_D_for_every_moving_H": 2.3}, "forward at 400 °C": {"log10_per_second": {"HSE06": 7.3, "HISS": 6.7, "r²SCAN": 8.2}, "spread_in_decades": 1.5, "rate_over_that_with_D_for_every_moving_H": 1.6}, "reverse at 125 °C": {"log10_per_second": {"HISS": 10.9}, "rate_over_that_with_D_for_every_moving_H": 1.5}, "reverse at 400 °C": {"log10_per_second": {"HISS": 12.0}, "rate_over_that_with_D_for_every_moving_H": 1.4}}, "electrons_in_HSE06": {"gap of amorphous In₃GaZn₂O₈, eV": 2.26, "start": {"iao_charges": {"H261": -0.48, "H262": 0.39, "Ga11": 0.99, "Zn51": 1.47, "Hf174": 1.5, "O78": -0.76}}, "top": {"iao_charges": {"H261": -0.26, "H262": 0.2, "Ga11": 1.0, "Zn51": 1.5, "Hf174": 1.52, "O78": -0.82}}, "end": {"iao_charges": {"H261": -0.07, "H262": 0.09, "Ga11": 0.99, "Zn51": 1.51, "Hf174": 1.53, "O78": -0.84}}}, "ends_in_HSE06": {"start": [{"atom": "H261", "bonds_angstrom": {"Zn51": 1.657, "Hf174": 2.193}, "bond_angles_degrees": [134.1]}, {"atom": "H262", "bonds_angstrom": {"O78": 0.97}}, {"atom": "Ga11", "bonds_angstrom": {"O191": 1.787, "O130": 1.822, "O78": 1.883, "O195": 1.904}, "bond_angles_degrees": [94.9, 102.3, 104.6, 113.3, 117.3, 119.5]}, {"atom": "Zn51", "bonds_angstrom": {"H261": 1.657, "O113": 1.945, "O114": 1.982, "O95": 2.039}, "bond_angles_degrees": [83.4, 104.3, 114.3, 115.8, 116.6, 122.2]}, {"atom": "Hf174", "bonds_angstrom": {"O201": 1.936, "O117": 2.015, "O137": 2.086, "O130": 2.122, "O210": 2.14, "H261": 2.193}}, {"atom": "O78", "bonds_angstrom": {"H262": 0.97, "Ga11": 1.883, "In28": 2.346}, "bond_angles_degrees": [91.8, 100.3, 153.9]}], "end": [{"atom": "H261", "bonds_angstrom": {"H262": 0.761}}, {"atom": "H262", "bonds_angstrom": {"H261": 0.761}}, {"atom": "Ga11", "bonds_angstrom": {"O191": 1.792, "O78": 1.819, "O130": 1.837, "O195": 1.926}, "bond_angles_degrees": [92.1, 101.9, 110.5, 111.5, 116.2, 120.1]}, {"atom": "Zn51", "bonds_angstrom": {"O113": 1.854, "O95": 1.933, "O114": 1.937}, "bond_angles_degrees": [88.0, 125.7, 136.8]}, {"atom": "Hf174", "bonds_angstrom": {"O201": 1.897, "O117": 2.023, "O130": 2.075, "O137": 2.091, "O210": 2.131}}, {"atom": "O78", "bonds_angstrom": {"Ga11": 1.819, "In28": 2.235, "In2": 2.242}, "bond_angles_degrees": [88.6, 94.1, 151.7]}]}, "near_atoms_in_HSE06_angstrom": {"start": {"H262": [-0.35, -0.15, -0.41], "H261": [0.84, 0.4, 0.82], "O78": [-1.23, 0.21, -0.55], "Ga11": [-1.09, 1.83, 0.39], "Zn51": [2.32, 0.5, 0.07], "O210": [-0.33, -1.75, 2.15], "In28": [-2.12, -1.93, -0.96], "O130": [-1.19, 1.62, 2.2], "O104": [-0.21, -2.86, -0.67], "Hf174": [0.2, 0.18, 2.9], "O191": [-0.02, 3.09, -0.29], "O114": [2.84, -1.04, -1.07], "O95": [2.35, 1.51, -1.7], "O80": [-1.61, -1.26, -2.93], "In3": [-1.21, 0.67, -3.51], "Hf161": [0.79, -3.33, 1.33], "In2": [-3.7, 1.13, -0.94], "O113": [3.57, 0.88, 1.51], "O195": [-2.81, 2.63, 0.23], "O137": [1.89, -0.91, 3.47], "O117": [1.4, 1.71, 3.47], "O90": [-3.94, -0.76, -1.65], "O249": [-2.86, 1.74, -2.76], "Zn41": [0.39, 4.36, 1.13], "O201": [-0.87, -0.32, 4.44], "Hf173": [-1.24, -2.49, 3.95], "Hf143": [-2.43, 3.35, 2.68], "Ga12": [4.12, 2.15, -2.09], "In23": [4.95, -0.73, -1.24], "O212": [5.21, 1.45, -0.72]}, "top, those over 0.1 Å from the start": {"H262": [0.0, 0.0, 0.0], "H261": [0.74, -0.01, 0.47], "O78": [-1.33, 0.28, -0.57], "Zn51": [2.48, 0.52, -0.05], "In28": [-2.02, -1.84, -0.92], "O191": [0.16, 2.99, -0.17], "In3": [-1.19, 0.68, -3.41], "In2": [-3.58, 1.06, -0.86], "O113": [3.45, 0.96, 1.5], "O195": [-2.81, 2.71, 0.3]}, "end, those over 0.1 Å from the start": {"H262": [0.42, -0.15, 0.13], "H261": [0.99, -0.32, 0.62], "O78": [-1.47, 0.34, -0.69], "Zn51": [2.67, 0.61, -0.11], "In28": [-2.02, -1.81, -0.92], "Hf174": [0.11, 0.18, 3.03], "O191": [0.22, 2.91, -0.14], "O95": [2.39, 1.52, -1.79], "In3": [-1.21, 0.67, -3.35], "In2": [-3.58, 1.07, -0.87], "O113": [3.44, 0.99, 1.53], "O195": [-2.79, 2.73, 0.32], "O201": [-0.97, -0.27, 4.52], "In23": [5.03, -0.75, -1.35]}}, "run_times": ["r²SCAN relaxation in our DFT code (260 atoms): 135 s on 16 vCPUs (AMD EPYC).", "r²SCAN single point with a search for lower states in our DFT code, 4 runs (260 to 261 atoms): 209 to 636 s each on 32 vCPUs (AMD EPYC, Intel Xeon).", "sketches of the reaction's routes from a model of springs: 5 s on 2 vCPUs (AMD EPYC).", "searches for saddles and their ends with a learned potential, and not DFT (261 atoms): 32 s on one shared H100.", "r²SCAN single point in our DFT code, 4 runs (261 atoms): 90 to 164 s each on 16 vCPUs (AMD EPYC).", "r²SCAN relaxation of a reaction's end in our DFT code, 8 runs (261 atoms): 247 to 410 s each on 16 vCPUs (AMD EPYC, Intel Xeon).", "r²SCAN elastic band in our DFT code (261 atoms): 909 s on 32 vCPUs (AMD EPYC).", "HSE06 relaxation in our DFT code (260 atoms): 35 s on one H200.", "HSE06 single point with a search for lower states in our DFT code (260 atoms): 1,199 s on 32 vCPUs (AMD EPYC).", "HSE06 relaxation of a reaction's end in our DFT code, 2 runs (261 atoms): 19 to 33 s each on one H200.", "HSE06 elastic band in our DFT code (261 atoms): 131 s on one H100.", "HSE06 single point with a search for lower states in our DFT code, 2 runs (261 atoms): 66 to 68 s each on one H100.", "HSE06 single point with a search for lower states in our DFT code (261 atoms): 65 s on one H200.", "HISS single point with a search for lower states in our DFT code (261 atoms): 86 s on one H100.", "HISS single point with a search for lower states in our DFT code (260 atoms): 1,479 s on 32 vCPUs (AMD EPYC).", "HISS single point with a search for lower states in our DFT code, 2 runs (261 atoms): 78 to 88 s each on one H200.", "r²SCAN displacements of hydrogen in our DFT code, 3 runs (261 atoms): 652 to 726 s each on 16 vCPUs (AMD EPYC)."]}